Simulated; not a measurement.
{"material": "amorphous Ta₇₀Si₃₀ oxide", "nominal_atomic_percent": {"O": 70.15, "Si": 8.96, "Ta": 20.9}, "how_its_cells_were_made": "The learned potential PET-MAD-S 1.6 cooled 6 melts of about 100 atoms (starting temperature 4300 to 4500 K) at 95 to 99 K/ps, with its pressure corrected to DFT's, to 45% of their starting temperature, and then to 300 K in a few ps. VASP, in r²SCAN+rVV10 without spin, then relaxed each glass's atoms and volume at 0 K. Springs kept the hot anions from pairing. So fast a quench leaves more disorder than a real glass has, and the composition may really crystallise or unmix.", "cell": "Number 3 of 6. One cell's values scatter about the glass's.", "atoms_in_the_cell": {"O": 68, "Si": 9, "Ta": 20}, "structure": {"method": "A learned potential's quench, last relaxed in r²SCAN+rVV10 by our DFT code.", "cubic_cell_side_angstrom": 11.166, "positions_angstrom": {"O": [[1.97, 7.47, 8.27], [7.24, 8.18, 6.66], [0.69, 3.28, 0.12], [8.92, 1.11, 7.78], [7.22, 4.16, 11.16], [2.74, 3.61, 1.73], [8.06, 0.45, 3.11], [4.16, 0.27, 9.87], [3.06, 2.17, 7.53], [7.37, 9.19, 1.94], [5.88, 0.49, 2.0], [9.02, 2.82, 3.8], [4.81, 5.24, 2.39], [2.08, 0.95, 5.44], [10.79, 10.77, 9.26], [0.93, 9.76, 7.03], [3.54, 3.04, 5.03], [10.64, 4.71, 4.42], [6.09, 9.93, 4.42], [2.89, 6.27, 1.16], [4.37, 8.52, 11.16], [6.42, 10.56, 10.73], [5.81, 2.71, 3.62], [5.78, 1.41, 8.02], [11.1, 5.41, 9.88], [4.26, 8.13, 2.7], [6.27, 8.73, 8.94], [1.67, 10.76, 3.28], [7.43, 3.58, 8.45], [8.46, 8.7, 4.32], [5.2, 5.95, 10.66], [0.16, 8.15, 10.14], [9.48, 7.36, 2.02], [0.15, 6.98, 3.99], [8.41, 5.69, 3.65], [7.75, 6.36, 9.3], [2.54, 5.18, 3.78], [10.65, 1.04, 2.59], [8.79, 8.84, 10.21], [0.39, 5.85, 6.93], [0.43, 10.18, 1.04], [4.56, 7.74, 6.12], [2.96, 2.47, 10.45], [9.16, 10.92, 0.49], [0.39, 3.24, 8.64], [9.5, 3.29, 10.31], [8.72, 9.81, 7.57], [7.1, 0.51, 5.66], [0.71, 5.3, 1.91], [5.31, 5.11, 5.21], [5.04, 3.56, 9.41], [1.27, 3.47, 6.12], [6.27, 7.31, 4.29], [7.88, 5.64, 6.12], [5.66, 5.8, 7.9], [9.79, 3.61, 6.63], [6.55, 6.87, 1.63], [9.82, 7.51, 7.98], [0.12, 1.39, 6.95], [4.18, 0.54, 3.98], [3.2, 9.7, 5.16], [8.46, 2.16, 1.32], [1.8, 1.23, 1.32], [2.17, 7.29, 5.66], [3.75, 9.47, 8.19], [9.72, 10.68, 5.54], [9.43, 4.57, 1.44], [7.34, 3.11, 5.74]], "Si": [[2.28, 5.14, 2.12], [2.75, 11.09, 4.41], [11.0, 3.79, 10.04], [8.62, 3.56, 0.48], [0.79, 0.22, 2.06], [9.14, 1.63, 2.74], [0.02, 2.99, 7.11], [2.08, 2.63, 0.6], [2.5, 2.39, 6.03]], "Ta": [[1.06, 5.88, 5.15], [6.19, 6.51, 6.3], [4.9, 9.67, 9.81], [10.42, 10.93, 7.31], [7.98, 9.87, 5.7], [6.43, 4.9, 9.55], [4.79, 8.57, 4.38], [8.06, 8.1, 8.67], [7.78, 7.51, 2.91], [4.16, 1.97, 9.04], [7.41, 2.08, 7.34], [7.4, 10.79, 1.11], [10.45, 9.74, 10.73], [4.72, 6.85, 1.05], [6.07, 0.83, 3.82], [8.77, 4.25, 5.12], [0.21, 6.83, 8.69], [10.24, 5.76, 2.71], [4.58, 4.16, 3.87], [2.52, 8.72, 6.98]]}}, "density": {"method": "The volume that VASP's r²SCAN+rVV10 gave after the learned potential's quench.", "known_error": "It was 4% from the measured density (root mean square) in 45 oxide glasses and dense films.", "g_per_cm3": 5.92}, "thermal_conductivity": {"method": "Calculated by the harmonic theory of Allen and Feldman, in r²SCAN+rVV10 without spin, by our plane-wave PAW DFT code. That relaxed the cell's atoms again at its volume, to 0.003 eV/Å, and found its force constants by perturbation theory, at 500 eV and Γ. They were interpolated to 4×4×4 wavevectors, with the long-ranged forces of the Born charges. A mode's diffusivity sums its couplings to the others by the heat flux, and we gave that sum's delta function a Gaussian's standard deviation of 1.2 meV, which is four spacings of the lower half of the modes. The modes have Bose–Einstein statistics, and the structure is frozen at every temperature. Anharmonicity, the long free paths of sound waves, any electrons' heat and a film's interfaces are left out.", "known_error": "It usually reads low, and it failed its check on films. For about 55 bulk oxide glasses at room temperature, it gave a median 0.8 of the measured value, and 0.65 to 1.1 for eight in ten. About a quarter of those were measured as diffusivities, which we multiplied by our own heat capacities. For 19 oxide and nitride films the median was 0.8 too, but that range was 0.5 to 1.6, and it predicted the changes between one laboratory's films no better than assuming none. In–Zn and In–Ga–Zn oxides read 0.45 to 0.75, and no oxide of Hf or Zr could be checked. Other temperatures are nearly unchecked, and the cold values can be much lower still, as Si₃N₄'s was at 100 K.", "at_300_k_w_per_m_k": 0.709, "along_x_y_and_z_at_300_k_w_per_m_k": [0.689, 0.721, 0.716], "by_temperature_w_per_m_k": {"100 K": 0.376, "150 K": 0.502, "200 K": 0.592, "250 K": 0.658, "300 K": 0.709, "400 K": 0.777, "500 K": 0.819, "600 K": 0.846}}, "dielectric_response": {"method": "Perturbation theory in r²SCAN+rVV10 by our DFT code, on a shifted 2×2×2 mesh, with the ions' part from the harmonic modes at Γ. One soft mode can dominate that part in a cell.", "known_error": "These weren't themselves checked against measurements. In 356 oxide cells both constants were a median 2% above those of a method in VASP, whose static constant erred by about 25% against measured oxides. That one was 1.6 to 1.8 times too high for five of nine films with much La or Zr, and only 0.4 to 0.6 of the four highest measured constants, those of Nb₂O₅, SrTa₂O₆, LaLuO₃ and a bismuth borate.", "electronic_dielectric_constant": 3.61, "static_dielectric_constant": 15.0, "mean_born_charges_e": {"O": -2.3, "Si": 3.9, "Ta": 6.06}}, "run_times": ["r²SCAN+rVV10 relaxation, perturbation theory with a field and Allen–Feldman sums in our DFT code (97 atoms): 565 s on 16 vCPUs (AMD EPYC)."]}